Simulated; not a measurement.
{"property": "core-level binding energies and their shifts (XPS)", "surface": "bare Ta(110)", "species": "HCOOH (formic acid), adsorbed whole. Its C is bonded to 1 Ta of the surface; 1 of its O is bonded to 3 Ta of the surface; 1 of its O is bonded to 2 Ta of the surface.", "structure_from": "r²SCAN+rVV10 in our DFT code relaxed it, after a search with a learned potential. It's the lowest structure found in which the adsorbate stays whole, and its reactions, which may lead lower, weren't searched for. In that functional it lies at -2.71 eV from the clean slab and the free adsorbate.", "series": ["Core levels after adsorption of HCOOH on the close-packed faces of bare metals, changing the metal"], "slab": "The slab was cut from the bulk crystal, with 4 atomic layers. The lowest 2 are held at the bulk's places. Here its cell has 64 Ta, 2 O, C and 2 H in all, on 1.23 nm², which makes 0.81 of the added species per nm².", "definition": "A binding energy is the energy that takes one electron out of that atom's core shell, with the other electrons relaxed and the nuclei held, as in the main line of an X-ray photoelectron spectrum (XPS). It counts from the Fermi level. For a shift from a gas, the clean face's work function is added. A shift is this line less the other, so that a positive one is a higher binding energy. Its initial-state part is the change in the depth of the shell's Kohn–Sham level without a hole, and its final-state part is the rest, which is negative where the hole is better screened. Satellites, multiplets and vibrations are left out.", "method": "Plane-wave PAW DFT in VASP 6.6.1, in r²SCAN, RPBE and PBEsol, all on that one structure, with a cutoff of 450 eV, real-space projectors, Gaussian smearing of 0.15 eV, a shifted 3×3 mesh, and the Coulomb kernel cut off across the vacuum. The PAW files are Ta_pv, O, C and H. Each energy is the difference of two self-consistent total energies, with and without the hole (ΔSCF). The hole is spherical and has no spin, and the rest of the core is frozen. The runs have no spin. The electron goes to the Fermi level. Our own classical correction, for a charge and its mirror image with the calculated dipole, takes out the repulsion of the hole's periodic images. Charges are Bader's, from critic2, and count the hole's own. They're only a rough guide to a shift, since a hole makes its atom's basin swell, and the border between two atoms of one element moves easily. So a species' gain of Bader electrons overstates what the hole draws from the slab, most of all where its atom is bonded to the surface. A bond here is a distance within about 0.4 Å of the sum of two covalent radii.", "scale": "The calculation gives only differences, so each functional is made to match one measured line of each element, which no shift depends on: O 1s at 539.9 eV in H2O gas (as given by Ozaki et al., 2016); C 1s at 290.84 eV in CH4 gas (as given by Wang and Chong, 2025); Ta 4f7/2 at 21.6 eV from the Fermi level in tantalum (as given by the X-Ray Data Booklet).", "known_errors": "Our lab check was on faces of metals, clean and with atoms or small molecules. r²SCAN missed 19 measured shifts of the substrate's own top atoms by 0.07 eV on average, or 20% of their mean size (RPBE by 0.06 eV and PBEsol by 0.06 eV), and by 0.1 at most, and had the right sign in 15 of the 15 of 0.2 eV or more. It missed 34 binding energies by 0.20 eV on average, or 0.05% (RPBE by 0.26 eV and PBEsol by 0.27 eV), and by 0.7 at most. In a change of those from one species or surface to another it missed by 0.29 eV, or 23% of the changes' mean size. That met our own marks. On the molecules by which we chose the PAW files, r²SCAN's shifts differed on average from those of all-electron PySCF, whose whole core relaxes, by 0.03 eV for O (2%; 8 molecules; 0.05 eV in the final-state part alone), 0.05 eV for C (1%; 10 molecules; 0.03 eV in the final-state part alone) and 0.19 eV for Ta (6%; 3 molecules; 0.07 eV in the final-state part alone). In tests on Al, Cu or Ru, a line moved by 0.02 eV on average and 0.07 at most with the holes twice as far apart, at the same coverage (6 holes, in PBEsol); by 0.01 eV on average and 0.02 at most with a finer k-mesh (6 holes, in PBEsol); by 0.04 eV on average and 0.14 at most with a cutoff of 600 eV and exact projectors (6 holes, in r²SCAN). At the top of a tall species the holes' distance moved one by 0.11 eV. No thicker slab of a metal was tested. No shift of a surface species from a free molecule was checked against measurements, and such a one also has the error of the face's vacuum level. The lines are for this coverage, and include the field of the species in the other cells. In three PBEsol tests outside metals, a quarter of the coverage moved a line by 0.14 to 0.37 eV, or 14 to 27% of the species' change to the vacuum level. A line also depends on its structure: bonds 0.02 Å shorter moved one molecule's Hf 4f by 0.22 eV.", "substrate": {"about": "Its own lines are of a hole in a supercell of 64 atoms of the bulk crystal, at the slab's calculated lattice. The scales' crystals have lattices of their own, so even a pure metal's line can differ a little from the one that sets its scale.", "binding_energy_eV": {"Ta 4f7/2": {"r²SCAN": 21.57, "RPBE": 21.57, "PBEsol": 21.57}}, "clean_face's_work_function_eV": {"r²SCAN": 4.89, "RPBE": 4.66, "PBEsol": 4.88}, "work_function_with_the_species_in_r²SCAN_eV": 4.13}, "lines": [{"line": "O 1s", "atom": "O1", "which_is": "O in HCOOH, bonded to C, and to 3 Ta of the surface", "atoms_like_it_with_itself": 1, "bond_lengths_ang": {"C": [1.41], "surface Ta": [2.13, 2.23, 2.41]}, "height_over_the_clean_face's_outermost_heavy_atom_ang": 1.4, "binding_energy_eV": {"r²SCAN": 532.18, "RPBE": 532.19, "PBEsol": 532.38}, "shifts": [{"from": "free HCOOH's O bonded to C", "eV": {"RPBE": -1.95, "PBEsol": -1.7}, "initial-state_part_in_r²SCAN_eV": 2.44, "final-state_part_in_r²SCAN_eV": -4.26}], "in_r²SCAN": {"bader_charge_without_and_with_the_hole_e": [-1.25, -0.79], "species'_gain_of_bader_electrons_with_the_hole": 0.56, "correction_for_the_hole's_images_already_included_eV": 0.0}}, {"line": "C 1s", "atom": "C2", "which_is": "C in HCOOH, bonded to H and 2 O, and to Ta of the surface", "atoms_like_it_with_itself": 1, "bond_lengths_ang": {"H": [1.09], "O": [1.41, 1.48], "surface Ta": [2.23]}, "height_over_the_clean_face's_outermost_heavy_atom_ang": 1.9, "binding_energy_eV": {"r²SCAN": 287.03, "RPBE": 286.94, "PBEsol": 287.06}, "shifts": [{"from": "free HCOOH's C bonded to H and 2 O", "eV": {"r²SCAN": -3.81, "RPBE": -3.84, "PBEsol": -3.64}, "initial-state_part_in_r²SCAN_eV": 0.58, "final-state_part_in_r²SCAN_eV": -4.39}], "in_r²SCAN": {"bader_charge_without_and_with_the_hole_e": [0.51, -0.23], "species'_gain_of_bader_electrons_with_the_hole": 0.71, "correction_for_the_hole's_images_already_included_eV": 0.0}}, {"line": "O 1s", "atom": "O3", "which_is": "O in HCOOH, bonded to H and C, and to 2 Ta of the surface", "atoms_like_it_with_itself": 1, "bond_lengths_ang": {"H": [0.97], "C": [1.48], "surface Ta": [2.23, 2.45]}, "height_over_the_clean_face's_outermost_heavy_atom_ang": 1.9, "binding_energy_eV": {"r²SCAN": 534.23, "RPBE": 534.12, "PBEsol": 534.24}, "shifts": [{"from": "free HCOOH's O bonded to H and C", "eV": {"r²SCAN": -1.64, "RPBE": -1.87, "PBEsol": -1.64}, "initial-state_part_in_r²SCAN_eV": 2.17, "final-state_part_in_r²SCAN_eV": -3.81}], "in_r²SCAN": {"bader_charge_without_and_with_the_hole_e": [-1.31, -0.92], "species'_gain_of_bader_electrons_with_the_hole": 0.63, "correction_for_the_hole's_images_already_included_eV": 0.0}}, {"line": "Ta 4f7/2", "atom": "Ta4", "which_is": "surface Ta bonded to 10 Ta, and to C and O of the species", "atoms_like_it_with_itself": 1, "bond_lengths_ang": {"Ta": "2.82 to 3.41", "species C": [2.23], "species O": [2.41]}, "height_over_the_clean_face's_outermost_heavy_atom_ang": 0.1, "binding_energy_eV": {"r²SCAN": 22.17, "RPBE": 22.13, "PBEsol": 22.13}, "shifts": [{"from": "the substrate's own line", "eV": {"r²SCAN": 0.6, "RPBE": 0.57, "PBEsol": 0.56}, "initial-state_part_in_r²SCAN_eV": 0.67, "final-state_part_in_r²SCAN_eV": -0.07}], "in_r²SCAN": {"bader_charge_without_and_with_the_hole_e": [0.29, -0.42], "correction_for_the_hole's_images_already_included_eV": 0.0}}, {"line": "Ta 4f7/2", "atom": "Ta5", "which_is": "surface Ta bonded to 10 Ta, and to 2 O of the species", "atoms_like_it_with_itself": 1, "bond_lengths_ang": {"Ta": "2.80 to 3.41", "species O": [2.23, 2.45]}, "height_over_the_clean_face's_outermost_heavy_atom_ang": 0.1, "binding_energy_eV": {"r²SCAN": 22.38, "RPBE": 22.34, "PBEsol": 22.34}, "shifts": [{"from": "the substrate's own line", "eV": {"r²SCAN": 0.81, "RPBE": 0.77, "PBEsol": 0.78}, "initial-state_part_in_r²SCAN_eV": 0.94, "final-state_part_in_r²SCAN_eV": -0.13}], "in_r²SCAN": {"bader_charge_without_and_with_the_hole_e": [0.28, -0.39], "correction_for_the_hole's_images_already_included_eV": 0.0}}, {"line": "Ta 4f7/2", "atom": "Ta6", "which_is": "surface Ta bonded to 10 Ta, and to O of the species", "atoms_like_it_with_itself": 2, "bond_lengths_ang": {"Ta": "2.77 to 3.33", "species O": [2.13]}, "height_over_the_clean_face's_outermost_heavy_atom_ang": 0.0, "binding_energy_eV": {"r²SCAN": 22.24, "RPBE": 22.2, "PBEsol": 22.2}, "shifts": [{"from": "the substrate's own line", "eV": {"r²SCAN": 0.68, "RPBE": 0.63, "PBEsol": 0.64}, "initial-state_part_in_r²SCAN_eV": 0.8, "final-state_part_in_r²SCAN_eV": -0.12}], "in_r²SCAN": {"bader_charge_without_and_with_the_hole_e": [0.24, -0.45], "correction_for_the_hole's_images_already_included_eV": 0.0}}], "agreement_of_the_functionals": {"shifts_whose_sign_they_agree_on": 6, "shifts_whose_sign_they_disagree_on": 0, "their_mean_span": "0.13 eV, or 9% of the shifts' mean size"}, "clean_face's_top_atoms'_binding_energies_in_r²SCAN_eV": ["Ta bonded to 10 Ta, 0.0 Å deep: 21.91", "Ta bonded to 14 Ta, 2.2 Å deep: 21.58"], "structure": {"about": "In Å, with z along the outward normal. The atoms with lines are numbered, and the rest of the species and the slab's nearest atoms follow.", "cell_ang": [[11.41, 0.0, 0.0], [-3.803, 10.757, 0.0], [0.0, 0.0, 20.0]], "atoms": ["O1 0.00 0.00 0.00", "C2 -0.69 1.16 0.44", "O3 -2.10 0.74 0.44", "Ta4 0.38 1.95 -1.36", "Ta5 -1.56 -0.86 -1.34", "Ta6 1.41 -0.83 -1.37", "H -2.51 0.60 1.31", "H -0.40 1.45 1.45", "Ta -2.51 2.02 -1.33", "Ta 4.18 -0.80 -1.40", "Ta 2.25 0.56 -3.64", "Ta -2.49 -2.12 -3.66", "Ta 0.36 -2.12 -3.64", "Ta 2.30 -3.49 -1.41", "Ta -0.60 0.57 -3.62", "Ta 1.30 3.26 -3.68", "Ta -0.57 -3.49 -1.43", "Ta 3.24 1.90 -1.42", "Ta -0.64 4.63 -1.41", "Ta -4.48 -0.79 -1.44", "Ta 3.21 -2.12 -3.65", "Ta -3.41 -3.43 -1.41", "Ta 2.22 4.56 -1.42", "Ta -1.55 3.27 -3.66", "Ta -3.44 0.58 -3.61"]}, "run_times": ["the ground state of a slab in VASP, in PBEsol and then RPBE and then r²SCAN (69 atoms): 1,539 s on 16 vCPUs (Intel Xeon).", "a core hole of a slab in VASP, in PBEsol and then RPBE and then r²SCAN, 6 runs (69 atoms): 2,105 to 2,985 s each on 16 vCPUs (AMD EPYC, Intel Xeon)."]}